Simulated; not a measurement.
{"formula": "CaMg2Zn", "space_group": "P4/nmm", "property": "electric field gradients and quadrupole couplings", "method": {"name": "r²SCAN", "program": "dft", "known_error": "In our tests on 74 crystals, 83 quadrupole couplings of various elements lay typically 10% from the measured ones, and within 25% four times in five, though small ones can be far off."}, "notes": ["The gradients are for atoms at rest. Vzz is the tensor's principal value of largest size. A coupling is the size of eQVzz/h, for the isotope's tabulated quadrupole moment Q (Stone, IAEA, INDC(NDS)-0833, 2021). A site's number counts its element's sites in the structure's order."], "caution": "Some of these results are doubtful; see the notes after them.", "structure": {"origin_choice": 2, "cell": {"a": 4.163, "c": 11.279}, "sites": [["Ca", "2c", 0.25, 0.25, 0.2572], ["Mg", "2a", 0.75, 0.25, 0], ["Mg", "2c", 0.25, 0.25, 0.5713], ["Zn", "2c", 0.25, 0.25, 0.8273]], "relaxed_in": "r²SCAN", "starting_structure": "a calculated one from the Alexandria database"}, "values": {"sites": {"Ca": {"Vzz_1e21_V_per_m2": 1.07, "asymmetry": 0.0, "isotope": "43Ca", "quadrupole_coupling_size_MHz": 1.05, "highest_NQR_line_MHz": 0.225}, "Mg1": {"Vzz_1e21_V_per_m2": -0.95, "asymmetry": 0.0, "isotope": "25Mg", "quadrupole_coupling_size_MHz": 4.59, "highest_NQR_line_MHz": 1.38}, "Mg2": {"Vzz_1e21_V_per_m2": -1.15, "asymmetry": 0.0, "isotope": "25Mg", "quadrupole_coupling_size_MHz": 5.52, "highest_NQR_line_MHz": 1.66}, "Zn": {"Vzz_1e21_V_per_m2": -3.69, "asymmetry": 0.0, "Vzz_axis": "along c (towards a neighbouring Mg)", "isotope": "67Zn", "quadrupole_coupling_size_MHz": 10.9, "highest_NQR_line_MHz": 3.26}}}, "ground_state": {"method": "r²SCAN", "program": "dft", "energy_above_hull_meV_per_atom": 39, "magnetic_order": "none"}, "notes_on_the_results": {"notes": ["At Zn, a coarser mesh of k-points changes the gradient by 8%.", "At Ca, Mg1 and Mg2, a coarser mesh of k-points may change the gradient by up to a quarter, or by 0.04 × 10²¹ V/m² where it is small.", "The remaining notes are on the crystal's structure and ground state.", "The crystal lies 39 meV per atom above another structure of this formula, one from OQMD in space group Cmcm."]}, "run_times": {"this_property": ["r²SCAN single point with electric field gradients (8 atoms, 1,960 k-points): 10 s on 16 vCPUs (AMD EPYC).", "r²SCAN single point with electric field gradients (8 atoms, 968 k-points): 21 s on 4 vCPUs (Intel Xeon).", "Together these used 4.1 vCPU-minutes."]}}